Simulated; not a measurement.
{"formula": "PrCo8P5", "space_group": "Pmmn", "property": "Bader charges", "method": {"name": "r²SCAN, with Bader's analysis of the density", "program": "our DFT code", "known_error": "In our tests on ten compounds of lanthanides with 4f in the core, our DFT code's charge on the lanthanide was 0.03 to 0.08 e higher than VASP's, and no other element's differed by more."}, "notes": ["Sites are numbered by element in the order of the structure's list, and are given only where an element's atoms differ by 0.05 e or more.", "A Bader charge is not an oxidation state: in a salt it's usually smaller, and in an alloy it also counts how the atoms share the space.", "Our own script averages the atoms' charges, and gives any maximum of the density on a bond between two like atoms of a non-metal or metalloid to those atoms.", "Electrons between the atoms, as in an electride, count as an atom's unless the density has a maximum there.", "The remaining notes are on the crystal's structure and ground state.", "Pr is calculated as trivalent, with its 4f electrons held in the core, so their moment and levels are left out. Its PAW file is pslibrary's, regenerated with an added f projector that was set by agreement with VASP.", "r²SCAN puts the magnetic metals Cr, Fe and Co too low in energy beside many of their compounds, so one that has been made can seem unstable, most of all where that element is among its competing phases.", "r²SCAN can give a metal moments that are too large, or that the real one lacks, and can choose the wrong order."], "caution": "The crystal's structure or ground state is in some doubt; see the notes after the results.", "values": {"mean_charges_e": {"Pr": 1.59, "Co": 0.17, "P": -0.59}, "charges_of_unlike_sites_e": {"Co1": 0.1, "Co2": 0.1, "Co3": 0.11, "Co4": 0.06, "Co5": 0.42, "P1": -0.46, "P2": -0.66, "P3": -0.59}, "mean_basin_volumes_Å3": {"Pr": 18.4, "Co": 10.2, "P": 14.0}}, "structure": {"origin_choice": 2, "cell": {"a": 3.573, "b": 10.36, "c": 9.199}, "sites": [["Pr", "2a", 0.25, 0.25, 0.1767], ["Co", "2a", 0.25, 0.25, 0.845], ["Co", "2b", 0.25, 0.75, 0.5442], ["Co", "4e", 0.25, 0.0056, 0.8899], ["Co", "4e", 0.25, 0.0819, 0.4807], ["Co", "4e", 0.25, 0.6044, 0.3021], ["P", "2a", 0.25, 0.25, 0.6112], ["P", "4e", 0.25, 0.5596, 0.6609], ["P", "4e", 0.25, 0.631, 0.0665]], "relaxed_in": "r²SCAN", "starting_structure": "a calculated one from the Materials Project"}, "ground_state": {"method": "r²SCAN", "program": "our DFT code", "energy_above_hull_meV_per_atom": 15, "magnetic_order_without_4f_moments": "antiferromagnetic", "kind_of_order_is_decided_in_this_method": false}, "notes_on_the_results": {"notes": ["The remaining notes are on the crystal's structure and ground state.", "The magnetic order is undecided, since the lowest states are too close to rank with confidence."]}, "run_times": {"this_property": ["Our DFT code, r²SCAN single point with Bader charges (56 atoms, 132 k-points, spin-polarised): 9.3 min on 16 vCPUs (AMD EPYC)."]}}